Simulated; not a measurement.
{"formula": "RbZnInO3", "space_group": "P2_1/m", "property": "relaxed structure and formation energy", "method": {"name": "r²SCAN", "program": "dft", "known_error": "On oxides and halides in our tests, it missed measured formation enthalpies by 0.07 eV per atom and volumes by 1% on average. Its competing phases and elements may have used any of our builds. Put on one zero, their energies agreed within 0.13 meV per atom in nine of ten, but about one magnetic run in fifty ended in another state."}, "notes": ["A learned potential took the relaxation's first steps, and DFT finished it. No distortion of lower symmetry was looked for, except any that an order of spins or orbitals brings, so the crystal may be unstable against one.", "The hull is built from a list of measured and predicted phases of these elements, in the same method. Most of those were relaxed by a learned potential and then loosely by DFT, which in a few left the potential's cell as it was.", "A label such as O1 counts that element's sites, in the structure's order.", "The formation energy is relative to bcc Rb, hcp Zn, tetragonal In and O₂ molecules.", "Our list of phases has no other structure of this formula, so none was compared.", "The gap of an oxide of Zn, Cd, In or tetravalent Sn in r²SCAN is often half the real one."], "values": {"formation_energy_eV_per_atom": -1.615, "energy_above_hull_meV_per_atom": 88, "cohesive_energy_eV_per_atom": 3.81, "band_gap_eV": 1.81, "gap_is_direct": false, "least_direct_gap_eV": 1.84, "density_g_per_cm3": 5.26, "volume_Å3_per_atom": 16.49, "magnetic_order": "none", "dimensions_of_bonding": 3, "is_polar": false, "nearest_neighbours_Å": {"Zn–O": 1.93, "In–O": 2.12, "Rb–O": 2.9}, "neighbours": {"Rb": "7 O at 2.90 to 3.08 Å", "Zn": "4 O (2 at 1.93, 1 at 1.97 and 1 at 2.13 Å) and 2 Zn at 2.68 Å [ZnO₄ tetrahedron, uneven bonds, angles 98 to 116°]", "In": "5 O (1 at 2.12, 2 at 2.15 and 2 at 2.22 Å) [distorted InO₅ square pyramid]", "O1": "1 Zn at 1.97 Å, 2 In at 2.15 Å and 2 Rb at 2.95 Å", "O2": "3 Zn (2 at 1.93 and 1 at 2.13 Å) and 3 Rb (2 at 3.06 and 1 at 3.08 Å)", "O3": "3 In (1 at 2.12 and 2 at 2.22 Å) and 2 Rb at 2.90 Å"}, "shortest_distances_of_other_pairs_Å": {"Zn–In": 3.08, "In–In": 3.18, "Rb–Rb": 3.28, "Rb–Zn": 3.5, "Rb–In": 3.58}, "lowest_mixture_of_other_formulas": [{"formula": "RbInO2", "space_group": "R-3m", "share_of_atoms": 0.667, "formation_energy_eV_per_atom": -1.737, "structure_is_by_analogy": true}, {"formula": "ZnO", "space_group": "P6_3mc", "share_of_atoms": 0.333, "formation_energy_eV_per_atom": -1.636, "structure_is_from": "the Materials Project"}], "energy_above_that_mixture_meV_per_atom": 88}, "structure": {"cell": {"a": 6.551, "b": 3.284, "c": 9.726, "beta": 108.94}, "sites": [["Rb", "2e", 0.201, 0.25, 0.1969], ["Zn", "2e", 0.3876, 0.25, 0.8936], ["In", "2e", 0.8139, 0.25, 0.3852], ["O", "2e", 0.4043, 0.25, 0.6952], ["O", "2e", 0.7086, 0.25, 0.0426], ["O", "2e", 0.9585, 0.25, 0.6144]], "relaxed_in": "r²SCAN", "before_relaxation": {"source": "a calculated one from the Alexandria database", "space_group": "P2_1/m", "cell": {"a": 6.692, "b": 3.323, "c": 9.927, "beta": 108.73}, "sites": [["Rb", "2e", 0.2079, 0.25, 0.2001], ["Zn", "2e", 0.3837, 0.25, 0.8955], ["In", "2e", 0.8188, 0.25, 0.3849], ["O", "2e", 0.3971, 0.25, 0.6968], ["O", "2e", 0.7089, 0.25, 0.0374], ["O", "2e", 0.9535, 0.25, 0.6128]]}}, "notes_on_the_results": {"notes": ["Through its 4 O, Zn shares edges with 2 Zn, and corners with 2 Zn (Zn–O–Zn 116°) and 2 In. Through its 5 O, In shares edges with 4 In, and corners with 2 Zn. That count leaves out Rb.", "No moments survive from a start with parallel spins.", "The band gap is indirect, from the zone-boundary point k = (0.5, 0, 0) to Γ. The least direct gap lies at Γ. Here k is in the reciprocal axes of the conventional cell."]}, "run_times": {"relaxation_and_ground_state": ["The learned potential PET-MAD, first guess at the structure, which DFT may not use (12 atoms): 11 s on 4 vCPUs (Intel Xeon).", "r²SCAN single point, 2 runs (12 atoms): 12 s (48 k-points, spin-polarised) and 19 s (192 k-points) on 4 vCPUs (Intel Xeon).", "r²SCAN relaxation (12 atoms, 48 k-points, 6 steps): 20 s on 4 vCPUs (Intel Xeon).", "r²SCAN single point with band energies (12 atoms, 48 k-points, bands at 117 k-points): 10 s on 16 vCPUs (Intel Xeon).", "r²SCAN single point with band energies (12 atoms, 48 k-points, bands at 20 k-points): 13 s on 4 vCPUs (Intel Xeon).", "Together these used 7.7 vCPU-minutes."]}}